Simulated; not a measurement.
{"fragment": "SiH2I2", "formula": "SiH2I2", "covered_by": "(EtCp)*, 5 in the cell, or 3.4 a nm²", "abbreviations": {"EtCp": "ethylcyclopentadienyl, C7H9"}, "face": "CoSi₂(111)", "about": "Part of a network of reactions for the thermal atomic layer deposition of CoSi2 on itself. The slab was cut from the crystal at rev-vdW-DF2's lattice (a = 5.349 Å), and is 10.7 Å thick, with its lowest 50% of atoms held and Si outermost. In rev-vdW-DF2 it had the lowest surface energy of 18 endings of 9 low-index faces that aren't polar, each in its smallest cell, at chemical potentials midway between those of the film's equilibria with its two neighbouring solids. In rev-vdW-DF2's tests of this slab with Cl, CO and an adatom, a finer k-mesh than the energies' moved an energy of adsorption by up to 0.02 eV (1.6%), a wider cell (where the site was the same) by 0.01 eV (1.2%), and more held layers by 0.09 eV (7.5%), where the percentages are of those energies' mean size.", "method": "Plane-wave PAW DFT in our DFT code. rev-vdW-DF2 made the structures and vibrations, from starts that learned potentials proposed, and r²SCAN+rVV10, optB88-vdW and RPBE are single points on those structures. optB88-vdW is close kin to rev-vdW-DF2, so their agreement shows little. RPBE has no dispersion, so it binds large fragments too weakly, to the slab and to each other. A star marks what is adsorbed. Energies are electronic, with no zero-point energy unless they say so. PET-MAD ran with D3 dispersion. The slab is Co48Si96, with its lowest 72 atoms held, in a cell of 1.49 nm² by 32.5 Å, with a dipole correction. Its k-mesh is 2×2 shifted for structures and 3×3 shifted for energies, which are extrapolated from a Gaussian smearing of 0.2 eV. Each energy had a search for lower electronic states. rev-vdW-DF2's also tested for a magnet, and the other methods have spin only where it found one. In a bond or a structure the slab's atoms are marked (s) and the layer's (l), and z is from the slab's highest atom under the layer alone. Atoms count as bonded within 1.22 times the sum of their covalent radii plus 0.1 Å, and hollows of different stacking aren't told apart. Wavenumbers are with the slab held still, so by the reduced mass the stretch of a bond to one of its atoms is too low, by up to about half where that atom is much the lighter. The layer is held still too, so the stretch of a heavy atom's bond to one of its light atoms can be several times too low. The layer's copies are spectators, and whatever the equation names is added to them. Every structure has that same count, which stay whole on the slab but are arranged anew, and its energy is taken against the layer alone, as its own search arranged it, which needn't be the lowest way. What is added can squeeze the spectators into the rest of a small cell, which can cost more than on a wide face at this coverage. Only a metal atom that is added, bare or in a complex, may bond to spectators, and not if one of its ligands is their like. Any other bond to one counts as another species, and so as another step. Whether such a layer would form, or last at a process's temperature, isn't tested here.", "the_layer_alone_in_rev-vdW-DF2": {"copies_by_their_bonds": {"C to 1 Co and 1 Si (×2); C to 1 Si": 1, "C to 1 Co and 1 Si; C to 1 Si (×2)": 1, "C to 1 Co; C to 1 Co and 1 Si; C to 1 Si": 1, "C to 1 Co; C to 1 Si (×2)": 1, "C to 1 Si": 1}}, "known_errors": ["Against 9 binding energies of H, O and small molecules on Ru, Rh and Ir, derived from measurements, the mean absolute error was 0.33 eV (29% of the mean size) in rev-vdW-DF2, 0.49 (43%) in r²SCAN+rVV10, 0.33 (29%) in optB88-vdW and 0.29 (25%) in RPBE. In rev-vdW-DF2, all of them were too strong. RPBE's error is mostly that of NH₃ and two alkanes, which it binds too weakly or not at all. In rev-vdW-DF2, 7 differences between them of over 0.2 eV (0.61 on average) were 25% off, and 100% had the right sign. So rev-vdW-DF2 missed our pass mark (0.2 eV and 25%, with differences under 50% off and 85% right in sign). Trends between faces are barely tested. No measured case had a halogen, a precursor or a large ligand, or was on Mo or a compound.", "That check is of clean faces. Among spectators only two values were checked, water's binding among O on Ru and CO's barrier to burning among O on Rh (with 0.44 of a layer, against the measured 0.5), and the mean absolute error was 0.18 eV (20% of the mean size) in rev-vdW-DF2, 0.33 (37%) in r²SCAN+rVV10, 0.18 (21%) in optB88-vdW and 0.27 (30%) in RPBE. These are too few for a pass.", "A lower arrangement may exist. A fragment that is no step's reactant has seldom had such a start.", "Of 161 random states and tops on covered faces, a search twice as long from another seed found one lower by over 0.1 eV for 29 (18%), by 1.12 eV at most, and only a higher one for 25. It found one for 1 of the 2 that had none.", "In 14 random cases with no spin in the narrower cells, VASP's r²SCAN+rVV10 gave the saddles' heights over their two ends within 0.008 eV of this program's on average (1.0% of their mean size), and 0.04 eV at worst."], "search": "The learned potential PET-MAD relaxed 56 starts, and then 32 changes to the lowest. The starts brought the free molecule down onto the layer or into a hole in it, or took its poses from the clean face, so a lower form may lie behind a barrier. Some were set aside, as two spectators came within bonding distance (3 starts); a spectator rose out of contact with the slab (1 start). Another learned potential relaxed the lowest again. DFT relaxed 4 of the proposed structures.", "reaction": "SiH2I2(g) → SiH2I2*", "its_energy_eV": {"covered": {"rev-vdW-DF2": -0.48, "r²SCAN+rVV10": -0.51, "optB88-vdW": -0.66, "RPBE": 0.32, "range": "0.98 eV, 199% of their mean size (0.18 eV without RPBE)", "signs": "differ, but only by RPBE's"}, "clean": {"rev-vdW-DF2": -0.53, "r²SCAN+rVV10": -0.53, "optB88-vdW": -0.63, "RPBE": 0.24}}, "rise_from_the_clean_face_eV": {"rev-vdW-DF2": 0.05, "r²SCAN+rVV10": 0.03, "optB88-vdW": -0.03, "RPBE": 0.08, "range": "0.11 eV, of values near zero (0.08 eV without RPBE)", "signs": "too near zero to tell"}, "in_rev-vdW-DF2": {"bonded": "it lies clear of the slab", "bonded_on_the_clean_face": "no bond to the slab", "bonds_to_the_slab_Å": "none, and the nearest contact is 4.79 Å", "own_bonds_Å": {"I1–Si2": 2.46, "Si2–H3": 1.48, "Si2–H4": 1.48, "Si2–I5": 2.46}, "bader_charge_e": 0.01, "bader_charges_e": {"I1": -0.52, "Si2": 2.27, "H3": -0.62, "H4": -0.62, "I5": -0.5}, "work_function_eV": {"the_layer_alone": 3.71, "with_it": 3.96}, "wavenumbers_cm-1": "13 20 26 30 34 81 96 308 373 503 653 750 876 2184 2219", "to_the_nearest_spectators_Å": ["H4–H(l) 2.45", "I5–H(l) 3.15", "Si2–H(l) 3.28"], "structure_Å": "I1 0.00 0.00 7.39; Si2 0.83 1.49 5.62; H3 -0.05 1.30 4.44; H4 2.24 1.13 5.37; I5 0.72 3.85 6.29; H(l) 3.31 -0.74 4.20; H(l) -1.76 3.18 4.48; H(l) -0.30 -1.11 3.96"}, "notes": ["Some of the clean face's values are from a cell of another width."], "run_times": ["a search for a fragment's layers with the learned potential PET-MAD (272 atoms): 11,290 s on 16 vCPUs (AMD EPYC).", "anneals by molecular dynamics, and relaxations with a learned potential, and not DFT (224 atoms): 123 s on one shared H100.", "relaxations with a learned potential, and not DFT, 2 runs (224 to 229 atoms): 2 s each on one shared H100.", "rev-vdW-DF2 relaxation of a slab in our DFT code, 8 runs (224 to 229 atoms): 303 to 843 s each on 16 vCPUs (AMD EPYC, Intel Xeon).", "rev-vdW-DF2 single point on a slab in our DFT code, with a search for lower electronic states, 2 runs (224 to 229 atoms): 373 to 541 s each on 32 vCPUs (AMD EPYC, Intel Xeon).", "a search for a fragment's poses with the learned potential PET-MAD (149 atoms): 952 s on 16 vCPUs (AMD EPYC).", "a search for a fragment's poses among spectators with the learned potential PET-MAD (229 atoms): 1,988 s on 16 vCPUs (Intel Xeon).", "r²SCAN+rVV10 single point on a slab in our DFT code, with a search for lower electronic states, 2 runs (224 to 229 atoms): 281 to 291 s each on 32 vCPUs (AMD EPYC, Intel Xeon).", "optB88-vdW single point on a slab in our DFT code, with a search for lower electronic states, 2 runs (224 to 229 atoms): 71 to 86 s each on 32 vCPUs (AMD EPYC).", "RPBE single point on a slab in our DFT code, with a search for lower electronic states, 2 runs (224 to 229 atoms): 63 to 72 s each on 32 vCPUs (AMD EPYC, Intel Xeon).", "rev-vdW-DF2 single point on a slab in our DFT code, with a search for lower electronic states (224 atoms): 81 s on 16 vCPUs (Intel Xeon).", "rev-vdW-DF2 force constants of an adsorbate by finite differences in our DFT code (229 atoms): 942 s on 16 vCPUs (AMD EPYC)."]}